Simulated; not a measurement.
{"material": "amorphous Al₀.₉La₀.₁O₁.₅ on InGaAs₂", "family": "amorphous insulators on silicon, germanium and other cubic channels", "design": {"channel": "InGaAs2", "host": "Al", "guest": "La", "share": 0.1, "nitrogen": 0}, "what": "one cell of amorphous Al₀.₉La₀.₁O₁.₅", "formula": "Al43La5O72", "method": "Quenched from the melt with the learned potential PET-MAD, which also gave the vibrations, and relaxed with its cell in r²SCAN (our DFT code). The gap with vibrations is from one snapshot, so its difference from the gap at rest is noisy. A gap is at Γ. It passes over one filled level for every 20 anions, and up to as many empty ones that are spread over fewer than ten atoms. Our DFT code is version 0.2.0, and VASP is version 6.6.1, in our patched build r10. PET-MAD gives forces in two ways, as the gradient of its energy and by a quicker direct prediction, which needn't agree with it. This cell was quenched with the gradient, and the glasses in the method's own check against measurements with the direct forces. The optical permittivity is from r²SCAN in VASP.", "check_against_measurements": {"summary": "This method failed its check, against internal photoemission from one group on 12 channels and photoemission from seven groups on silicon. Between channels, a change in the insulator's conduction edge over the channel's valence edge was 0.68 eV off (root mean square), where 0.5 was allowed and predicting no change gives 0.70. A change of insulator was 0.69 eV off for electrons, against 0.64, and 0.87 for holes, against 0.92. Without silica, both were about twice as far off as predicting no change. Against internal photoemission, the conduction edges of insulators other than silica lay 0.5 eV too low on silicon, on average, and 0.5 eV too high on germanium. Barriers for holes were 0.7 eV too high on average, and Al₂O₃'s and HfO₂'s on silicon 0.9 to 2.3 eV too high. Nine of the alloy channels weren't compared, SiGe among them. The channel's gap, which the barrier for electrons subtracts, is unchecked, as are the density, the permittivity and the bonds.", "properties": {}}, "caveats": ["By our own rule, a cell is partly crystallised if its cations' strongest Bragg peak is over half a perfect crystal's. Glassy ones have 0.15 to 0.4 of it, and some lie between.", "The hybrid's gaps of these glasses can miss those of real films by about 2 eV either way. Silica's is 9.9 eV against a measured 8.9 (Afanas'ev and Stesmans, 2000)."], "quench_ps": 13.8, "partly_crystallised": false, "density_g_cm3": 3.338, "optical_permittivity_zz": 2.777, "gap_ev": {"r2scan": 4.098, "hse06": 5.166, "dielectric_dependent_pbe0": 6.986, "dielectric_dependent_pbe0_with_vibrations": 6.565}, "cations": {"Al": {"anions_around": 4.302, "median_bond_angstrom": 1.787}, "La": {"anions_around": 7.2, "median_bond_angstrom": 2.495}}, "largest_force_left_ev_angstrom": 0.05, "structure_from_learned_potential": {"lattice_angstrom": [[11.442, 0.0, 0.0], [0.0, 11.442, 0.0], [0.0, 0.0, 11.442]], "sites_fractional": [["O", 0.4842, 0.7211, 0.8708], ["O", 0.2951, 0.9069, 0.0749], ["O", 0.3461, 0.3804, 0.3371], ["O", 0.6558, 0.1677, 0.0187], ["Al", 0.771, 0.189, 0.6619], ["O", 0.3412, 0.6566, 0.1394], ["Al", 0.5614, 0.4354, 0.6484], ["O", 0.6947, 0.0614, 0.6084], ["Al", 0.9662, 0.5759, 0.0788], ["O", 0.1925, 0.4645, 0.7526], ["O", 0.5903, 0.5747, 0.7158], ["O", 0.8599, 0.6687, 0.671], ["Al", 0.5666, 0.0603, 0.5278], ["O", 0.5713, 0.9691, 0.4088], ["Al", 0.7121, 0.6754, 0.7077], ["O", 0.704, 0.3277, 0.6105], ["Al", 0.9538, 0.5463, 0.6596], ["Al", 0.369, 0.8198, 0.9422], ["Al", 0.6427, 0.0897, 0.885], ["Al", 0.0804, 0.3789, 0.4589], ["Al", 0.4343, 0.9297, 0.1433], ["O", 0.0704, 0.652, 0.6596], ["Al", 0.8101, 0.2004, 0.3144], ["Al", 0.7987, 0.4176, 0.5133], ["O", 0.7142, 0.7141, 0.8589], ["Al", 0.3197, 0.7327, 0.2743], ["Al", 0.6172, 0.8118, 0.9382], ["O", 0.0905, 0.8849, 0.7631], ["Al", 0.3117, 0.4151, 0.8225], ["O", 0.6422, 0.9429, 0.8364], ["O", 0.7642, 0.1458, 0.8071], ["Al", 0.5766, 0.8277, 0.3408], ["O", 0.7179, 0.444, 0.1324], ["O", 0.8728, 0.9059, 0.7159], ["O", 0.2779, 0.0416, 0.4302], ["O", 0.4643, 0.999, 0.6285], ["Al", 0.9696, 0.7791, 0.7254], ["Al", 0.2506, 0.5983, 0.0278], ["O", 0.2985, 0.2889, 0.9095], ["O", 0.2425, 0.7313, 0.9215], ["O", 0.6562, 0.8043, 0.6442], ["O", 0.9615, 0.7399, 0.8769], ["Al", 0.8308, 0.7121, 0.9607], ["Al", 0.0931, 0.7649, 0.953], ["O", 0.2048, 0.8071, 0.3366], ["O", 0.8792, 0.7065, 0.1156], ["O", 0.4386, 0.8311, 0.2645], ["O", 0.1534, 0.2535, 0.1128], ["O", 0.2289, 0.4723, 0.1307], ["O", 0.191, 0.4717, 0.5107], ["O", 0.8471, 0.2531, 0.176], ["Al", 0.2249, 0.9265, 0.7148], ["Al", 0.9678, 0.3801, 0.8878], ["O", 0.4678, 0.178, 0.5009], ["O", 0.2574, 0.8619, 0.5819], ["O", 0.8873, 0.0734, 0.0102], ["O", 0.6391, 0.6847, 0.0992], ["O", 0.9212, 0.4441, 0.761], ["O", 0.769, 0.8564, 0.0184], ["La", 0.5396, 0.3371, 0.3562], ["Al", 0.7473, 0.7842, 0.1764], ["Al", 0.897, 0.9327, 0.0711], ["La", 0.9819, 0.0646, 0.8219], ["O", 0.8281, 0.3275, 0.9501], ["Al", 0.7474, 0.4544, 0.979], ["O", 0.3461, 0.598, 0.3485], ["Al", 0.8063, 0.2004, 0.0343], ["O", 0.4801, 0.4395, 0.5201], ["O", 0.7145, 0.742, 0.3266], ["O", 0.336, 0.6066, 0.5991], ["O", 0.9173, 0.1148, 0.3715], ["O", 0.537, 0.7236, 0.4537], ["O", 0.4998, 0.1378, 0.8472], ["O", 0.3473, 0.9115, 0.8132], ["La", 0.45, 0.7673, 0.6286], ["O", 0.9558, 0.4868, 0.2047], ["Al", 0.6014, 0.5482, 0.16], ["Al", 0.3468, 0.5015, 0.2231], ["Al", 0.342, 0.5039, 0.4709], ["Al", 0.8339, 0.4038, 0.2233], ["O", 0.4991, 0.8847, 0.0108], ["O", 0.1123, 0.03, 0.217], ["O", 0.0938, 0.3545, 0.3081], ["Al", 0.9923, 0.9885, 0.3054], ["Al", 0.3486, 0.0894, 0.5524], ["O", 0.603, 0.4745, 0.9382], ["Al", 0.0955, 0.3951, 0.1544], ["O", 0.1688, 0.0734, 0.953], ["Al", 0.0031, 0.1201, 0.503], ["O", 0.6654, 0.1625, 0.3177], ["O", 0.4611, 0.4048, 0.7675], ["O", 0.9508, 0.448, 0.5287], ["Al", 0.1955, 0.5635, 0.6406], ["Al", 0.5911, 0.041, 0.2684], ["O", 0.7971, 0.3502, 0.37], ["Al", 0.1682, 0.2254, 0.963], ["O", 0.4787, 0.4475, 0.1537], ["O", 0.9158, 0.1575, 0.6217], ["La", 0.4852, 0.3054, 0.99], ["O", 0.0435, 0.8939, 0.0253], ["O", 0.3611, 0.5222, 0.9272], ["La", 0.2266, 0.198, 0.297], ["O", 0.6124, 0.5279, 0.313], ["Al", 0.199, 0.9082, 0.4453], ["O", 0.4596, 0.0746, 0.1962], ["O", 0.8842, 0.9218, 0.2224], ["O", 0.8537, 0.5575, 0.9646], ["Al", 0.6542, 0.6303, 0.4158], ["O", 0.0486, 0.251, 0.869], ["Al", 0.7237, 0.9289, 0.7012], ["Al", 0.5028, 0.5633, 0.8574], ["O", 0.1001, 0.6487, 0.0532], ["O", 0.1096, 0.2276, 0.4892], ["O", 0.6402, 0.9097, 0.2093], ["Al", 0.4098, 0.0466, 0.7704], ["O", 0.0536, 0.9741, 0.454], ["O", 0.2727, 0.0819, 0.6909], ["O", 0.0367, 0.4374, 0.0123], ["O", 0.719, 0.5459, 0.5252], ["Al", 0.1612, 0.9836, 0.0768]]}, "structure_after_r2scan": {"lattice_angstrom": [[11.441, 0.237, 0.221], [0.237, 11.379, -0.127], [0.221, -0.127, 11.499]], "sites_fractional": [["O", 0.484, 0.7216, 0.871], ["O", 0.2991, 0.9113, 0.0793], ["O", 0.3472, 0.3802, 0.3383], ["O", 0.6511, 0.1747, 0.0179], ["Al", 0.7666, 0.1901, 0.6584], ["O", 0.3366, 0.655, 0.1438], ["Al", 0.5619, 0.4338, 0.6457], ["O", 0.6954, 0.0609, 0.6045], ["Al", 0.9653, 0.5706, 0.0779], ["O", 0.1958, 0.4708, 0.7589], ["O", 0.5914, 0.5723, 0.7155], ["O", 0.8616, 0.6663, 0.6733], ["Al", 0.5653, 0.0606, 0.5316], ["O", 0.5711, 0.9709, 0.4094], ["Al", 0.7122, 0.6707, 0.7034], ["O", 0.7031, 0.3319, 0.6057], ["Al", 0.9575, 0.5429, 0.6584], ["Al", 0.3689, 0.8249, 0.9454], ["Al", 0.6399, 0.0924, 0.8847], ["Al", 0.0866, 0.3802, 0.4572], ["Al", 0.4384, 0.9304, 0.1469], ["O", 0.0701, 0.6516, 0.6588], ["Al", 0.8119, 0.1979, 0.3098], ["Al", 0.8001, 0.4208, 0.5085], ["O", 0.7151, 0.7094, 0.8572], ["Al", 0.3181, 0.734, 0.2778], ["Al", 0.6192, 0.8183, 0.9294], ["O", 0.0894, 0.8839, 0.7676], ["Al", 0.3146, 0.4153, 0.8221], ["O", 0.648, 0.9444, 0.8339], ["O", 0.7549, 0.1508, 0.8022], ["Al", 0.5689, 0.8284, 0.3422], ["O", 0.72, 0.4412, 0.1285], ["O", 0.8749, 0.9049, 0.7083], ["O", 0.2809, 0.0398, 0.4361], ["O", 0.4639, 0.0017, 0.6329], ["Al", 0.971, 0.777, 0.7244], ["Al", 0.251, 0.5998, 0.0315], ["O", 0.2991, 0.2872, 0.9026], ["O", 0.2449, 0.7357, 0.9294], ["O", 0.6566, 0.8023, 0.6443], ["O", 0.9617, 0.7409, 0.876], ["Al", 0.8309, 0.7083, 0.9566], ["Al", 0.0913, 0.7632, 0.9514], ["O", 0.2, 0.8094, 0.3421], ["O", 0.8742, 0.7048, 0.1135], ["O", 0.4339, 0.8315, 0.2667], ["O", 0.1678, 0.2478, 0.1083], ["O", 0.2302, 0.472, 0.1322], ["O", 0.1933, 0.4702, 0.5148], ["O", 0.8477, 0.25, 0.1719], ["Al", 0.2234, 0.9311, 0.7229], ["Al", 0.9731, 0.3788, 0.887], ["O", 0.4643, 0.1792, 0.5052], ["O", 0.2584, 0.8666, 0.5871], ["O", 0.8766, 0.0675, 0.0023], ["O", 0.6331, 0.677, 0.1023], ["O", 0.9323, 0.441, 0.7596], ["O", 0.7642, 0.8532, 0.0192], ["La", 0.5408, 0.3354, 0.3546], ["Al", 0.7333, 0.7751, 0.1691], ["Al", 0.8914, 0.9314, 0.0735], ["La", 0.9751, 0.0679, 0.8166], ["O", 0.8334, 0.3234, 0.9462], ["Al", 0.7484, 0.4532, 0.9757], ["O", 0.3452, 0.5992, 0.3509], ["Al", 0.8017, 0.202, 0.0326], ["O", 0.483, 0.4414, 0.5191], ["O", 0.7085, 0.7422, 0.3216], ["O", 0.3351, 0.6081, 0.5996], ["O", 0.9234, 0.1259, 0.3741], ["O", 0.5323, 0.7272, 0.4552], ["O", 0.4946, 0.1353, 0.8534], ["O", 0.3474, 0.9126, 0.8149], ["La", 0.4486, 0.7661, 0.6366], ["O", 0.9534, 0.4846, 0.2047], ["Al", 0.6001, 0.5443, 0.1648], ["Al", 0.343, 0.5012, 0.226], ["Al", 0.3431, 0.5043, 0.4708], ["Al", 0.8328, 0.4027, 0.2211], ["O", 0.5002, 0.8887, 0.0084], ["O", 0.115, 0.0331, 0.2169], ["O", 0.1015, 0.3552, 0.3067], ["Al", 0.9959, 0.9928, 0.3065], ["Al", 0.3459, 0.0917, 0.5575], ["O", 0.6045, 0.4713, 0.936], ["Al", 0.1015, 0.3902, 0.1538], ["O", 0.17, 0.0655, 0.9475], ["Al", 0.0058, 0.1276, 0.5023], ["O", 0.6687, 0.159, 0.3142], ["O", 0.4638, 0.4038, 0.7648], ["O", 0.951, 0.4475, 0.5255], ["Al", 0.198, 0.5631, 0.6445], ["Al", 0.5885, 0.0418, 0.2714], ["O", 0.7951, 0.3502, 0.3671], ["Al", 0.1721, 0.2191, 0.9566], ["O", 0.4809, 0.4459, 0.1588], ["O", 0.9146, 0.1614, 0.6227], ["La", 0.4785, 0.3098, 0.9923], ["O", 0.0428, 0.892, 0.0315], ["O", 0.3631, 0.5203, 0.9297], ["La", 0.235, 0.1891, 0.2941], ["O", 0.617, 0.5254, 0.3152], ["Al", 0.1998, 0.9106, 0.4527], ["O", 0.4545, 0.0781, 0.2059], ["O", 0.8841, 0.9421, 0.2241], ["O", 0.8571, 0.5522, 0.9634], ["Al", 0.6544, 0.6325, 0.4146], ["O", 0.0547, 0.2459, 0.8646], ["Al", 0.7259, 0.9272, 0.694], ["Al", 0.5051, 0.5627, 0.8585], ["O", 0.0962, 0.6428, 0.0456], ["O", 0.1141, 0.2294, 0.4889], ["O", 0.6285, 0.9072, 0.2045], ["Al", 0.4037, 0.0504, 0.7756], ["O", 0.0543, 0.9791, 0.4549], ["O", 0.268, 0.0856, 0.6977], ["O", 0.0403, 0.428, 0.0137], ["O", 0.723, 0.5548, 0.5238], ["Al", 0.1593, 0.9829, 0.0744]]}, "run_times": ["r²SCAN and HSE06 on the channel's crystal in our DFT code (8 atoms): 279 s on 16 vCPUs (AMD EPYC).", "melt and quench of the insulator on the channel with PET-MAD, 10 runs (265 atoms): 664 to 1,689 s each on 16 vCPUs (AMD EPYC, Intel Xeon).", "r²SCAN relaxation of the stack in our DFT code, 10 runs (265 atoms): 257 to 719 s each on 16 vCPUs (AMD EPYC, Intel Xeon).", "melt, quench and vibrations of the glass with PET-MAD, on its energy's gradient, 6 runs (120 atoms): 4,517 to 4,738 s each on 4 vCPUs (AMD EPYC).", "r²SCAN relaxation of the glass in our DFT code, 6 runs (120 atoms): 116 to 325 s each on 16 vCPUs (AMD EPYC, Intel Xeon).", "levels of the glass in our DFT code, once with HSE06 and twice with dielectric-dependent PBE0, 6 runs (120 atoms): 191 to 395 s each on 16 vCPUs (AMD EPYC, Intel Xeon)."]}